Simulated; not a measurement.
{"formula": "CrSbS3", "space_group": "Pnma", "property": "band gap and magnetic moments under pressure", "method": {"name": "r²SCAN+rVV10, from cells of slightly less and more volume with the shape and atoms relaxed, at 0 K", "program": "dft", "known_error": "In our tests of r²SCAN on nine mostly stiff crystals without moments, the gap's dE/d ln V was on average 1.0 eV from the measured one and its dE/dP 7 meV per GPa, though a soft crystal's error per GPa can be many times that, and those tests say nothing of a magnet's slopes."}, "notes": ["The slopes leave out spin–orbit coupling, which can change them.", "The remaining notes are on the crystal's structure and ground state.", "Without a U, the gap in r²SCAN+rVV10 of a compound with moments on an open d shell can be several times too narrow.", "r²SCAN+rVV10 can choose the wrong magnetic order, or give one to a crystal that really has none."], "structure": {"cell": {"a": 8.773, "b": 3.632, "c": 12.758}, "sites": [["Cr", "4c", 0.157, 0.25, 0.0451], ["Sb", "4c", 0.0262, 0.25, 0.6623], ["S", "4c", 0.1719, 0.25, 0.4884], ["S", "4c", 0.2881, 0.25, 0.2122], ["S", "4c", 0.4997, 0.25, 0.606]], "relaxed_in": "r²SCAN+rVV10", "starting_structure": "a calculated one from the Materials Project"}, "values": {"gap_slope_with_pressure_meV_per_GPa": -34.1, "gap_slope_with_log_volume_eV": 1.6, "least_direct_gap_slope_with_log_volume_eV": 1.15, "log_moment_slope_with_log_volume": 0.2, "hydrostatic_bulk_modulus_GPa": 46.9}, "ground_state": {"method": "r²SCAN+rVV10", "program": "dft", "energy_above_hull_meV_per_atom": 0, "band_gap_eV": 1.07, "band_gap_with_spin_orbit_eV": 1.03, "magnetic_order": "ferromagnetic"}, "notes_on_the_results": {"notes": ["With 2% less and more volume (steps of 0.02 in ln V), and the shape and atoms relaxed, in the same magnetic order, the pressure changes by +1.01 and −0.87 GPa, which is a bulk modulus of 46.9 GPa. Each 1% of volume changes a by 0.46%, b by 0.14% and c by 0.40%.", "The r²SCAN+rVV10 gap changes by −33 meV when squeezed and by +31 meV when stretched, so dE/d ln V is 1.60 eV and dE/dP is −34.1 meV per GPa.", "The least direct gap changes by −25 meV when squeezed and by +21 meV when stretched, so its dE/d ln V is 1.15 eV and its dE/dP is −24.5 meV per GPa.", "The integral of the spin density's size, which is 0.70 μB per atom, changes by −0.41% when squeezed and by +0.40% when stretched, so d ln m/d ln V is 0.20. The net moment doesn't change."]}, "run_times": {"this_property": ["r²SCAN+rVV10 relaxation in a fixed cell, 8 runs (20 atoms, 84 k-points, spin-polarised): from 18 s (1 step) to 48 s (6 steps) on 16 vCPUs (AMD EPYC), summing to 4.5 min.", "r²SCAN+rVV10 single point with band energies, 3 runs (20 atoms, 84 k-points, spin-polarised): from 17 s to 23 s (both of those: bands at 29 k-points) on 16 vCPUs (AMD EPYC), summing to 59 s.", "Together these used 88 vCPU-minutes."]}}